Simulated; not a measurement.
{"formula": "Rb2CeTeO6", "space_group": "Fm-3m", "property": "Bader charges", "method": {"name": "r²SCAN, with Bader's analysis of the density", "program": "our DFT code", "known_error": "In our tests on over 100 crystals, our DFT code's and VASP's mean charges of an element differed by 0.01 e in the median, and by about 0.3 e at most, in perchlorates, where our DFT code's match a calculation with all the electrons."}, "notes": ["A Bader charge is not an oxidation state: in a salt it's usually smaller, and in an alloy it also counts how the atoms share the space.", "Our own script averages the atoms' charges, and gives any maximum of the density on a bond between two like atoms of a non-metal or metalloid to those atoms.", "The values leave out spin–orbit coupling.", "The remaining notes are on the crystal's structure and ground state.", "The gap in r²SCAN is typically 20 to 30% too narrow, by our tests."], "structure": {"cell": {"a": 8.408}, "sites": [["Rb", "8c", 0.25, 0.25, 0.25], ["Ce", "4a", 0, 0, 0], ["Te", "4b", 0.5, 0.5, 0.5], ["O", "24e", 0.2685, 0, 0]], "relaxed_in": "r²SCAN", "starting_structure": "a calculated one from the Alexandria database"}, "values": {"mean_charges_e": {"Rb": 0.84, "Ce": 2.41, "Te": 3.39, "O": -1.25}, "mean_basin_volumes_Å3": {"Rb": 20.8, "Ce": 15.6, "Te": 8.7, "O": 13.8}}, "ground_state": {"method": "r²SCAN", "program": "our DFT code", "energy_above_hull_meV_per_atom": 0, "magnetic_order": "none"}, "run_times": {"this_property": ["Our DFT code, r²SCAN single point with Bader charges (10 atoms, 7×7×7 k-mesh): 7 s on 4 vCPUs (AMD EPYC)."]}}